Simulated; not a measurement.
{"formula": "GdYbAgS3", "space_group": "C2/m", "property": "relaxed structure and formation energy", "method": {"name": "r²SCAN", "program": "dft", "known_error": "On compounds other than oxides and halides in our tests, it missed measured formation enthalpies by 0.06 eV per atom and volumes by 1.6% on average. Its competing phases and elements may have used any of our builds. Put on one zero, their energies agreed within 0.13 meV per atom in nine of ten, but about one magnetic run in fifty ended in another state."}, "notes": ["The values with spin–orbit coupling rest on a further run, with no atom moved and the spins started along c. All the others leave it out.", "The hull is built from a list of measured and predicted phases of these elements, in the same method. Most of those were relaxed by a learned potential and then loosely by DFT, which in a few left the potential's cell as it was.", "In our tests the cohesive energies of 22 transition metals missed by 0.4 eV per atom on average, and a compound carries its elements' errors in proportion.", "A label such as S1 counts that element's sites, in the structure's order.", "Our list of phases has no other structure of this formula, so none was compared.", "r²SCAN binds trivalent Yb too weakly, by about 0.6 eV for each Yb atom beyond its usual error, and divalent YbCl₂ by 0.4, in our tests against measurement.", "r²SCAN can choose the wrong magnetic order in a metal."], "caution": "Some of these results are doubtful; see the notes after them.", "structure": {"cell": {"a": 17.256, "b": 3.851, "c": 8.134, "beta": 104.02}, "sites": [["Ag", "4i", 0.0261, 0, 0.7149], ["Gd", "4i", 0.3347, 0, 0.4078], ["Yb", "4i", 0.3677, 0, 0.9285], ["S", "2a", 0, 0, 0], ["S", "2d", 0, 0.5, 0.5], ["S", "4i", 0.1704, 0, 0.3452], ["S", "4i", 0.1822, 0, 0.8438]], "relaxed_in": "r²SCAN", "before_relaxation": {"source": "a calculated one from the Open Quantum Materials Database", "space_group": "C2/m", "cell": {"a": 17.332, "b": 3.874, "c": 8.174, "beta": 104.11}, "sites": [["Ag", "4i", 0.0289, 0, 0.7173], ["Gd", "4i", 0.3346, 0, 0.4077], ["Yb", "4i", 0.3704, 0, 0.9297], ["S", "2a", 0, 0, 0], ["S", "2d", 0, 0.5, 0.5], ["S", "4i", 0.1708, 0, 0.3491], ["S", "4i", 0.1835, 0, 0.8408]]}}, "values": {"formation_energy_eV_per_atom": -1.785, "energy_above_hull_meV_per_atom": 96, "cohesive_energy_eV_per_atom": 4.75, "band_gap_eV": 0.0, "states_at_fermi_level_per_eV_per_atom": null, "unenhanced_sommerfeld_coefficient_mJ_per_K2_per_mol_of_atoms": null, "density_g_per_cm3": 6.77, "volume_Å3_per_atom": 21.85, "magnetic_order": "antiferromagnetic", "kind_of_order_is_decided_in_this_method": false, "net_moment_μB_per_formula_unit": 0.0, "formation_energy_with_spin_orbit_eV_per_atom": -1.779, "band_gap_with_spin_orbit_eV": 0.0, "states_at_fermi_level_with_spin_orbit_per_eV_per_atom": null, "dimensions_of_bonding": 3, "is_polar": false, "nearest_neighbours_Å": {"Ag–S": 2.47, "Gd–S": 2.76, "Yb–S": 2.9}, "neighbours": {"Ag": "5 S (4 at 2.47 to 2.64 and 1 at 3.31 Å), 1 Ag at 3.39 Å and 2 Gd at 3.41 Å", "Gd": "6 S (1 at 2.76, 3 at 2.77 and 2 at 2.80 Å) and 2 Ag at 3.41 Å [GdS₆ octahedron, angles 86 to 97°]", "Yb": "7 S (2 at 2.90, 4 at 2.94 and 1 at 3.11 Å)", "S1": "2 Ag at 2.47 Å (180° apart) and 4 Yb at 2.94 Å", "S2": "4 Ag at 2.57 Å and 2 Gd at 2.77 Å", "S3": "3 Gd (1 at 2.76 and 2 at 2.80 Å), 2 Yb at 2.90 Å and 1 Ag at 3.31 Å", "S4": "1 Ag at 2.64 Å, 2 Gd at 2.77 Å and 3 Yb (2 at 2.94 and 1 at 3.11 Å)"}, "shortest_distances_of_other_pairs_Å": {"Ag–Yb": 3.59, "Gd–Gd": 3.85, "Yb–Yb": 3.85}, "lowest_mixture_of_other_formulas": [{"formula": "Gd2Yb3S7", "space_group": "C2/m", "share_of_atoms": 0.667, "formation_energy_eV_per_atom": -2.312, "structure_is_by_analogy": true}, {"formula": "GdAgS2", "space_group": "P4_32_12", "share_of_atoms": 0.222, "formation_energy_eV_per_atom": -1.529, "structure_is_from": "the Materials Project"}, {"formula": "Ag", "share_of_atoms": 0.111}], "energy_above_that_mixture_meV_per_atom": 96}, "notes_on_the_results": {"notes": ["DFT reaches this structure both by itself and after a learned potential has taken the relaxation's first steps. No distortion of lower symmetry was looked for, except any that an order of spins or orbitals brings, so the crystal may be unstable against one.", "Through its 5 S, Ag shares edges with 1 Ag, 4 Gd and 4 Yb, and corners with 5 Ag (Ag–S–Ag 97 to 180°), 1 Gd and 1 Yb. Through its 6 S, Gd shares edges with 4 Ag, 4 Gd and 4 Yb, and corners with 1 Ag, 1 Gd (Gd–S–Gd 180°) and 4 Yb. Through its 7 S, Yb shares faces with 2 Yb, edges with 4 Ag, 4 Gd and 3 Yb, and corners with 1 Ag, 4 Gd and 2 Yb.", "The formation energy is relative to fcc Ag, ferromagnetic hcp Gd, fcc Yb and orthorhombic S₈.", "The magnetic order is undecided, since the lowest states are too close to rank with confidence.", "Any gap is under 0.05 eV, as the valence and conduction bands touch or nearly do. r²SCAN puts ytterbium's filled 4f states too high, which often closes a gap. In that functional the crystal's electrons nearly fill whole bands, so the real one may well be a semiconductor.", "No value is given for the states at the Fermi level or the Sommerfeld coefficient, since the states vary too steeply with energy there for an average to describe them."]}, "run_times": {"relaxation_and_ground_state": ["The learned potential PET-OMat, first guess at the structure, which DFT may not use (12 atoms): 8 s on 4 vCPUs (AMD EPYC).", "r²SCAN single point, 2 runs (12 atoms, 36 k-points, spin-polarised): 19 to 28 s each on 4 vCPUs (Intel Xeon).", "r²SCAN single point, 17 runs (spin-polarised): from 9 s (12 atoms, 160 k-points, light settings) to 58 s (24 atoms, 225 k-points) on 16 vCPUs, summing to 9.2 min.", "r²SCAN relaxation, 2 runs (12 atoms, spin-polarised): 21 s (64 k-points, 4 steps) and 46 s (160 k-points, 6 steps) on 16 vCPUs (Intel Xeon).", "r²SCAN single point with band energies (24 atoms, 225 k-points, bands at 131 k-points, spin-polarised): 3.0 min on 16 vCPUs (Intel Xeon).", "r²SCAN single point with density of states (24 atoms, 40 k-points, 320-point k-mesh for the density of states, spin-polarised): 74 s on 16 vCPUs (Intel Xeon).", "r²SCAN+SOC single point with density of states (24 atoms, 40 k-points, 320-point k-mesh for the density of states): 4.5 min on 16 vCPUs (Intel Xeon).", "Together these used 5.1 vCPU-hours."]}}